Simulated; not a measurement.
{"formula": "GaAlP2", "space_group": "I-42d", "property": "band gap under pressure", "method": {"name": "r²SCAN, from cells of slightly less and more volume with the shape and atoms relaxed, at 0 K", "program": "dft", "known_error": "In our tests of r²SCAN on nine mostly stiff crystals without moments, the gap's dE/d ln V was on average 1.0 eV from the measured one and its dE/dP 7 meV per GPa, though a soft crystal's error per GPa can be many times that."}, "notes": ["The remaining notes are on the crystal's structure and ground state.", "The gap in r²SCAN is typically 20 to 30% too narrow, by our tests."], "values": {"gap_slope_with_pressure_meV_per_GPa": -21.0, "gap_slope_with_log_volume_eV": 1.87, "least_direct_gap_slope_with_log_volume_eV": 1.87, "hydrostatic_bulk_modulus_GPa": 89.3}, "structure": {"cell": {"a": 5.465, "c": 10.935}, "sites": [["Ga", "4a", 0, 0, 0], ["Al", "4b", 0, 0, 0.5], ["P", "8d", 0.2496, 0.25, 0.125]], "relaxed_in": "r²SCAN", "starting_structure": "a calculated one from the Alexandria database"}, "ground_state": {"method": "r²SCAN", "program": "dft", "energy_above_hull_meV_per_atom": 4, "band_gap_eV": 1.91, "magnetic_order": "none"}, "notes_on_the_results": {"notes": ["With 2% less and more volume (steps of 0.02 in ln V), and the shape and atoms relaxed, the pressure changes by +1.86 and −1.71 GPa, which is a bulk modulus of 89.3 GPa. Each 1% of volume changes a by 0.34% and c by 0.33%.", "The r²SCAN gap changes by −38 meV when squeezed and by +37 meV when stretched, so dE/d ln V is 1.87 eV and dE/dP is −21.0 meV per GPa.", "The gap stays direct, so the least direct gap has nearly the same slope."]}, "run_times": {"this_property": ["r²SCAN relaxation in a fixed cell, 5 runs (8 atoms, 245 k-points): from 11 s (1 step) to 14 s (2 steps) on 4 vCPUs (AMD EPYC), summing to 60 s.", "r²SCAN single point with band energies, 3 runs (8 atoms, 75 k-points, bands at 40 k-points): 7 to 9 s each on 4 vCPUs (AMD EPYC), summing to 25 s.", "Together these used 5.7 vCPU-minutes."]}}